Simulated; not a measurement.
{"formula": "V2NiPt3", "space_group": "Pmm2", "property": "orbital make-up of the electronic states", "method": {"name": "r²SCAN, with Löwdin's projections of the states", "program": "our DFT code", "known_error": "In our tests on 61 crystals, our DFT code and VASP agreed within 0.05 eV on a centre and 1 point on a share nine times in ten, but another choice of orbitals often changes a share by 10 to 60% of itself, and typically moves a centre by 0.1 eV, or by 0.3 for an early metal's d and 0.7 for a metal's p."}, "notes": ["Our DFT code projects the states on free atoms' orbitals, made orthogonal by Löwdin's method, and our own script averages over energy, so counts and shares are approximate.", "A shell's centre is the mean energy of the middle 80% of its filled states, over all its element's atoms, and its marks are the means around their 10% and 90% points. Its count includes its share of the bonds, so a formally empty shell has one too.", "Energies are from the Fermi level, and states are counted down to −12 eV, or −17 for V 3d. A shell may have gaps between its marks, so its centre is a mean and needn't be a level. Weight in a distant band can pull a mark far out, and the centre too.", "Densities of states are of both spins, and are converged to about 5%, except beside narrow peaks and in dips. Those at the Fermi level are averaged over about 0.1 eV, so beside a steep edge they take in its tail.", "The rest of the states lies in shells that aren't named, such as most elements' outer s, or in no orbital, as between the atoms. Most metals' empty p shells aren't projected on, so their neighbours' counts and shares take in part of that weight.", "These states are calculated without spin–orbit coupling, which would split Pt 5d."], "caution": "The crystal's structure or ground state is in some doubt; see the notes after the results.", "values": {"filled_shells": {"V 3d": {"electrons_per_atom": 3.8, "centre_eV": -2.12, "lower_mark_eV": -5.4, "upper_mark_eV": -0.3}, "Ni 3d": {"electrons_per_atom": 8.8, "centre_eV": -1.72, "lower_mark_eV": -3.9, "upper_mark_eV": -0.6}, "Pt 5d": {"electrons_per_atom": 8.9, "centre_eV": -4.07, "lower_mark_eV": -6.2, "upper_mark_eV": -1.5}}, "states_at_the_fermi_level_per_eV_per_atom": 0.63, "mean_states_per_eV_per_atom_in_ranges_from_the_fermi_level": {"−1.5 to 0 eV": 1.27, "−0.3 to 0 eV": 0.82, "0 to 0.3 eV": 0.62, "0 to 1.5 eV": 0.97}, "shares_at_the_fermi_level_percent": {"V 3d": 54, "Pt 5d": 21, "Ni 3d": 15, "the rest": 10}, "states_at_the_fermi_level_per_eV_per_atom_of_its_element": {"V 3d": 1.03, "Ni 3d": 0.59, "Pt 5d": 0.27}}, "structure": {"cell": {"a": 2.695, "b": 3.72, "c": 8.194}, "sites": [["V", "1a", 0, 0, 0], ["V", "1d", 0.5, 0.5, 0.4807], ["Ni", "1a", 0, 0, 0.3231], ["Pt", "1a", 0, 0, 0.6378], ["Pt", "1d", 0.5, 0.5, 0.1694], ["Pt", "1d", 0.5, 0.5, 0.8349]], "relaxed_in": "r²SCAN", "starting_structure": "a calculated one from the Open Quantum Materials Database"}, "ground_state": {"method": "r²SCAN", "program": "our DFT code", "energy_above_hull_meV_per_atom": 24, "magnetic_order": "antiferromagnetic"}, "notes_on_the_results": {"notes": ["Within 1.5 eV of the Fermi level the density of states, per eV and atom and averaged over about 0.1 eV, is highest (1.94) at −1.00 eV. Within 1.5 eV of the Fermi level it is lowest (0.58) at +0.30 eV.", "The remaining notes are on the crystal's structure and ground state.", "Only some starts reach its moments, and DFT often gives such a metal moments that the real one lacks, so this one's may not be real."]}, "run_times": {"this_property": ["Our DFT code, r²SCAN single point with density of states (12 atoms, 320 k-points, 1,800-point k-mesh for the density of states, spin-polarised): 84 s on 16 vCPUs (AMD EPYC)."]}}